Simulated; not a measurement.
{"formula": "RuIr3O8", "space_group": "Immm", "property": "surface energy and work function", "of": {"face": "(1 0 1)", "termination": "half a plane of Ru, with O at 0.86 Å beneath it as cut"}, "method": {"name": "r²SCAN on a slab", "program": "dft", "known_error": "In our r²SCAN tests on four faces of Fe and Ni, work functions were 0.25 to 1.0 eV too low, and Fe's mean surface energy matched measurement; other magnets' are untested."}, "notes": ["Those differ slightly, which adds to the error of any difference between the runs, and can by itself fail a check.", "The slab was started in the crystal's magnetic order, and no other was tried at the face.", "The surface stress is rough: in our test on one face of a metal, it went from 0.8 to 1.9 N/m with the mesh and the thickness.", "The moments are sizes, for each element's outermost atoms, however deep those lie. Each is within a sphere whose radius is about 0.4 of its atom's shortest bond, so a change in that bond at the face changes the value by that alone.", "The cut leaves half of one plane on each side, and a face that ends in a whole plane can have very different values.", "The cut breaks 10.6 Ru–O (1.95 to 1.99 Å) and 7.1 Ir–O (2.00 Å) bonds per nm², for the two new faces together.", "The slab is bare and stoichiometric. A learned potential (PET-OMat) chose its cut and starting positions, from which r²SCAN relaxed it. A reconstruction may have been missed, and no other thickness was tried.", "The values leave out spin–orbit coupling.", "The remaining notes are on the crystal's structure and ground state.", "Without a U, r²SCAN can turn an insulating oxide or halide with moments into a metal.", "The magnetic orders were compared without spin–orbit coupling, which is strong on Ru, and can change which is lowest.", "r²SCAN can give a metal moments that are too large, or that the real one lacks, and can choose the wrong order."], "values": {"surface_energy_J_per_m2": 2.34, "work_function_eV": 4.89, "tensile_surface_stress_averaged_over_directions_N_per_m": 0.0, "outer_atoms_move_out_from_slab_middle_A": {"Ru": -0.27}, "moment_within_spheres_of_topmost_atoms_μB": {"Ru": 0.35}, "their_moment_within_spheres_in_the_crystal_μB": {"Ru": 0.49}}, "structure": {"cell": {"a": 6.301, "b": 6.342, "c": 6.346}, "sites": [["Ru", "2a", 0, 0, 0], ["Ir", "2b", 0, 0.5, 0.5], ["Ir", "4f", 0.2509, 0.5, 0], ["O", "4i", 0, 0, 0.3077], ["O", "4j", 0.5, 0, 0.3081], ["O", "8n", 0.2493, 0.1918, 0]], "relaxed_in": "r²SCAN", "starting_structure": "an ordered model of a disordered alloy, made by putting other elements into a structure from the Materials Project or the Crystallography Open Database and relaxing it with the learned potential PET-OMat", "slab": {"atoms": 72, "thickness_A": 13.4, "surface_cell": {"a": 5.48, "b": 10.51, "gamma": 79.8}}}, "ground_state": {"method": "r²SCAN", "program": "dft", "energy_above_hull_meV_per_atom": 0, "magnetic_order": "ferromagnetic"}, "notes_on_the_results": {"notes": ["Another cut of this face gives 2.43 J/m², as the mean of its two sides."]}, "run_times": {"this_property": ["The learned potential PET-OMat, first guess at the structure, which DFT may not use (12 atoms): 9 s on 4 vCPUs (AMD EPYC).", "The learned potential PET-OMat, screening and relaxations of candidate slabs, 3 runs (at most 96 atoms): from 2.6 min (1 face) to 7.9 min (13 faces) on 16 vCPUs (AMD EPYC), summing to 13 min.", "r²SCAN relaxation in a fixed cell, 2 runs (spin-polarised, cell with vacuum): 7.0 min (36 atoms, 49 k-points, 6 steps) and 10 min (48 atoms, 36 k-points, 5 steps) on 16 vCPUs (AMD EPYC).", "r²SCAN single point, 5 runs (spin-polarised): from 40 s (12 atoms, 1,500 k-points) to 5.0 min (72 atoms, 60 k-points, cell with vacuum) on 16 vCPUs (AMD EPYC), summing to 12 min.", "r²SCAN single point (12 atoms, 1,701 k-points, spin-polarised): 7 s on one H100 GPU.", "r²SCAN single point (12 atoms, 1,500 k-points, spin-polarised): 2.5 min on 4 vCPUs (Intel Xeon Platinum 8375C).", "r²SCAN relaxation in a fixed cell, 4 runs (spin-polarised, cell with vacuum): from 2.3 min (36 atoms, 49 k-points, 6 steps) to 4.2 min (72 atoms, 28 k-points, 6 steps) on 16 vCPUs (AMD EPYC), summing to 13 min.", "r²SCAN single point (36 atoms, 100 k-points, spin-polarised, cell with vacuum): 4.7 min on 16 vCPUs (AMD EPYC).", "Together these used 16 vCPU-hours and 7 s of an H100.", "These runs were for 4 cuts of its faces together."]}}